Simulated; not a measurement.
{"formula": "Rh2VAl", "space_group": "P4/mmm", "property": "electric field gradients and quadrupole couplings", "method": {"name": "r²SCAN", "program": "dft", "known_error": "In our tests on 74 crystals, none a known magnet or with a U, 83 quadrupole couplings lay typically 10% from the measured ones, but small ones can be far off, and in four salts with nearly degenerate d orbitals Fe's Mössbauer splittings were mostly 1.6 to 3 times too large."}, "notes": ["The gradients are for atoms at rest. Vzz is the tensor's principal value of largest size. A coupling is the size of eQVzz/h, for the isotope's tabulated quadrupole moment Q (Stone, IAEA, INDC(NDS)-0833, 2021).", "The gradients are those of the magnetic state, whose order, uneven filling of the orbitals or slight distortion can give a site a gradient or an asymmetry that the structure's symmetry forbids. Where it makes a site's atoms differ, the largest is given. An NQR line leaves out the hyperfine field of that order, which would split it.", "The remaining notes are on the crystal's structure and ground state.", "r²SCAN can give a metal moments that are too large, or that the real one lacks, and can choose the wrong order."], "caution": "Some of these results are doubtful; see the notes after them.", "structure": {"cell": {"a": 2.841, "c": 6.66}, "sites": [["Rh", "2g", 0, 0, 0.2602], ["V", "1c", 0.5, 0.5, 0], ["Al", "1d", 0.5, 0.5, 0.5]], "relaxed_in": "r²SCAN", "starting_structure": "a calculated one from the Alexandria database"}, "values": {"sites": {"Rh": {"Vzz_1e21_V_per_m2": 3.6, "asymmetry": 0.06}, "V": {"Vzz_1e21_V_per_m2": 0.77, "asymmetry": 0.14, "isotope": "51V", "quadrupole_coupling_size_MHz": 0.967, "highest_NQR_line_MHz": 0.207}, "Al": {"Vzz_1e21_V_per_m2": -0.57, "asymmetry": 0.06, "Vzz_axis": "along c", "isotope": "27Al", "quadrupole_coupling_size_MHz": 2.02, "highest_NQR_line_MHz": 0.607}}}, "ground_state": {"method": "r²SCAN", "program": "dft", "energy_above_hull_meV_per_atom": 23, "magnetic_order": "antiferromagnetic"}, "notes_on_the_results": {"notes": ["By Löwdin's projections, Al's p orbital along the axis of Vzz holds 0.85 electrons, and the two across it 0.73 each on average. These counts move charge from anions to cations, so they compare only between sites with like neighbours, and to about 0.03 electron. In our tests an imbalance of under 0.2 electron followed the gradient poorly.", "At Rh and V, a coarser mesh of k-points may change the gradient by up to a quarter, or by 0.04 × 10²¹ V/m² where it is small.", "The remaining notes are on the crystal's structure and ground state.", "A non-collinear magnetic order, of which none was calculated, is likely to be lower.", "In its magnetic order, a distortion shifts atoms by up to 0.04 Å, which is averaged out in the structure that is given."]}, "run_times": {"this_property": ["r²SCAN single point with electric field gradients, 2 runs (16 atoms, spin-polarised): 33 s (400 k-points) and 60 s (896 k-points) on 16 vCPUs (AMD EPYC).", "r²SCAN single point (16 atoms, 1,152 k-points, spin-polarised): 88 s on 16 vCPUs (AMD EPYC).", "Together these used 48 vCPU-minutes."]}}